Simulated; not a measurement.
{"film": "amorphous Ga–Zn oxide (Ga:Zn = 2:1)", "defect": "none", "method": "Plane-wave PAW DFT in VASP 6.6.1, with the potentials In_d, Ga_d_GW, Zn, O and H, at 450 eV, in a periodic amorphous cell of about 72 metal atoms, made self-consistent at the one k-point (¼, ¼, ¼). Each run begins with a rough one in PBEsol, which in a charged cell gives a BRMIX warning, as it starts from neutral atoms. Every run is a single point at a structure that r²SCAN relaxed in our DFT code, in a cell that a learned potential had quenched. r²SCAN and LAK are meta-GGAs, and HSE06 is a screened hybrid. A shift is a core electron's binding energy, as XPS sees it, less its element's mean in the perfect cell. An initial-state shift has no hole, and is that of the depth of r²SCAN's 1s level, for the metals too. A shift with the hole comes from the cost in total energy of taking an electron from one atom's O 1s, In 3d, Ga 2p or Zn 2p shell and out of the cell, while the valence electrons relax, without spin, and the atoms and the other core electrons are held. That cost less the 1s level's depth is set against its mean over eight O, or two atoms of that metal, drawn at random from the perfect cell, and the difference is added to the initial-state shift. So a cell's drawn atoms of one element have the same mean shift in every method, and the methods' agreement on the metals is partly by construction. The crystals were relaxed in r²SCAN in VASP, and then run likewise. In, Ga and Zn count as bonded to O within 2.65, 2.35 and 2.5 Å, and to H within 2.45, 2.2 and 2.25, and H to O within 1.3.", "film's_making": "The film is modelled by 8 cubic, periodic and stoichiometric cells of 168 atoms, with no surface and no hydrogen of their own. A learned potential cooled each from a melt, at 10 K/ps from 1,900 to 700 K, at no pressure. r²SCAN relaxed the cells to zero pressure, though a cube keeps a shear stress of about 1 GPa, and aged them: it put a vacancy (neutral, and +2) or a proton at each O, or a hydride beside each metal atom, relaxed, undid that and relaxed again, and kept any form that was over 0.04 eV lower with no O–O or metal–metal bond. A wider search can still find lower ones. A sputtered or ALD film isn't made so, and its structure may differ.", "known_errors": "An initial-state shift can have the wrong sign beside a defect: in our first 450 or so defects, r²SCAN's hole added 0.4 to 1.0 eV at a hydroxyl, and took 0.3 to 1.0 eV from a metal with trapped electrons, 0.2 ± 0.1 from a hydride's metal and 0.1 ± 0.2 from an O beside a vacancy. Beside a charged defect that was alone, with no free carriers, the shifts would be roughly 0.2 eV higher for each positive charge and lower for each negative one, which can be 100% of them, and that isn't added. The few drawn atoms leave the zero of the shifts with a hole unsure by about 0.04 eV, or 8% of a shift of 0.5 eV. In five defects' cells, a cutoff of 600 eV or four k-points moved r²SCAN's shifts by at most 0.01 eV, or 2% of their mean size. Between gases, such shifts were within about 5% of those of PySCF with all electrons, though each metal had only two or three gases. No larger cell was tried, and no second code has repeated a film.", "lab_check": "Against hydroxyls' measured O 1s shifts in eight crystalline hydroxides and oxyhydroxides, r²SCAN's were 14% (0.16 eV) off on average, mostly too small, which passes our bar of 25%. LAK's and HSE06's were 12% off. In amorphous InGaZnO₄, ZnGa₂O₄ and ZnAl₂O₄, seven separations of O 1s from a metal's line, less the same in that metal's own oxide, were 92% (0.23 eV) off in r²SCAN, which misses that bar, though the sources themselves scatter by 0.1 to 0.3 eV. The shifts of metal–metal bonds in GaSe and InSe had the right sign and were 33% too small, but are too few for a test. No shift at a vacancy or a hydride was checked.", "series": "XPS shifts: perfect cells of amorphous Ga–Zn oxide (Ga:Zn = 2:1)", "cell": {"name": "cell 5", "atoms": "Ga48 Zn24 O96", "side_Å": 12.79, "film's_density_g/cm³": 5.08}, "atoms": [{"line": "Ga 2p of atom 6", "neighbours": "O at 1.87, 1.92, 1.93, 1.95 and 1.95 Å; nearest metal Ga at 2.89 Å", "initial-state_shift_in_r²SCAN_eV": -0.25, "shift_with_the_hole_eV": {"r²SCAN": -0.28, "LAK": -0.25, "HSE06": -0.29}}, {"line": "Ga 2p of atom 12", "neighbours": "O at 1.81, 1.82, 1.82 and 1.85 Å; nearest metal Zn at 3.14 Å", "initial-state_shift_in_r²SCAN_eV": -0.3, "shift_with_the_hole_eV": {"r²SCAN": -0.27, "LAK": -0.3, "HSE06": -0.27}}, {"line": "Zn 2p of atom 59", "neighbours": "O at 1.89, 1.91, 1.92 and 2.05 Å; nearest metal Ga at 2.78 Å", "initial-state_shift_in_r²SCAN_eV": -0.17, "shift_with_the_hole_eV": {"r²SCAN": -0.22, "LAK": -0.24, "HSE06": -0.22}}, {"line": "Zn 2p of atom 68", "neighbours": "O at 1.91, 1.97, 2.01 and 2.12 Å; nearest metal Ga at 3.08 Å", "initial-state_shift_in_r²SCAN_eV": -0.22, "shift_with_the_hole_eV": {"r²SCAN": -0.18, "LAK": -0.15, "HSE06": -0.18}}, {"line": "O 1s of atom 75", "neighbours_(and_how_many_O_each_metal_has)": "Zn at 1.86 Å (4 O), Ga at 1.89 Å (5 O), Ga at 1.92 Å (5 O)", "initial-state_shift_in_r²SCAN_eV": -0.21, "shift_with_the_hole_eV": {"r²SCAN": -0.29, "LAK": -0.3, "HSE06": -0.29}}, {"line": "O 1s of atom 77", "neighbours_(and_how_many_O_each_metal_has)": "Ga at 1.83 Å (4 O), Ga at 1.87 Å (4 O), Zn at 2.00 Å (4 O)", "initial-state_shift_in_r²SCAN_eV": 0.16, "shift_with_the_hole_eV": {"r²SCAN": 0.16, "LAK": 0.17, "HSE06": 0.17}}, {"line": "O 1s of atom 79", "neighbours_(and_how_many_O_each_metal_has)": "Ga at 1.87 Å (4 O), Ga at 1.89 Å (4 O), Ga at 2.15 Å (5 O)", "initial-state_shift_in_r²SCAN_eV": 0.01, "shift_with_the_hole_eV": {"r²SCAN": -0.11, "LAK": -0.11, "HSE06": -0.11}}, {"line": "O 1s of atom 82", "neighbours_(and_how_many_O_each_metal_has)": "Ga at 1.84 Å (4 O), Ga at 1.84 Å (5 O), Zn at 2.05 Å (4 O)", "initial-state_shift_in_r²SCAN_eV": 0.05, "shift_with_the_hole_eV": {"r²SCAN": 0.04, "LAK": 0.05, "HSE06": 0.04}}, {"line": "O 1s of atom 122", "neighbours_(and_how_many_O_each_metal_has)": "Ga at 1.84 Å (4 O), Ga at 1.87 Å (4 O), Zn at 1.93 Å (4 O)", "initial-state_shift_in_r²SCAN_eV": 0.14, "shift_with_the_hole_eV": {"r²SCAN": 0.17, "LAK": 0.16, "HSE06": 0.18}}, {"line": "O 1s of atom 130", "neighbours_(and_how_many_O_each_metal_has)": "Ga at 1.83 Å (4 O), Ga at 1.86 Å (4 O), Zn at 1.89 Å (4 O)", "initial-state_shift_in_r²SCAN_eV": 0.03, "shift_with_the_hole_eV": {"r²SCAN": 0.14, "LAK": 0.14, "HSE06": 0.14}}, {"line": "O 1s of atom 138", "neighbours_(and_how_many_O_each_metal_has)": "Ga at 1.84 Å (4 O), Ga at 1.86 Å (4 O), Zn at 1.96 Å (4 O)", "initial-state_shift_in_r²SCAN_eV": 0.11, "shift_with_the_hole_eV": {"r²SCAN": 0.17, "LAK": 0.18, "HSE06": 0.17}}, {"line": "O 1s of atom 148", "neighbours_(and_how_many_O_each_metal_has)": "Ga at 1.83 Å (4 O), Ga at 1.85 Å (4 O), Zn at 1.97 Å (4 O)", "initial-state_shift_in_r²SCAN_eV": 0.06, "shift_with_the_hole_eV": {"r²SCAN": 0.07, "LAK": 0.07, "HSE06": 0.06}}], "initial-state_shifts_of_all_its_atoms_in_r²SCAN_eV": {"Ga": {"atoms": 48, "standard_deviation": 0.24, "least": -0.49, "most": 0.42, "mean_by_neighbours,_where_three_or_more_have_them": {"the 33 with 4 O": 0.01, "the 15 with 5 O": -0.02}}, "Zn": {"atoms": 24, "standard_deviation": 0.26, "least": -0.41, "most": 0.56, "mean_by_neighbours,_where_three_or_more_have_them": {"the 20 with 4 O": 0.04, "the 3 with 5 O": -0.1}}, "O": {"atoms": 96, "standard_deviation": 0.34, "least": -0.81, "most": 0.9, "mean_by_neighbours,_where_three_or_more_have_them": {"the 47 with Ga2Zn": -0.03, "the 9 with Ga2Zn2": 0.16, "the 19 with Ga3": 0.19, "the 7 with Ga3Zn": 0.1, "the 10 with GaZn2": -0.42, "the 3 with GaZn3": 0.08}}}, "mean_binding_energy_of_O_1s_less_a_metal_line's,_less_the_same_in_its_crystalline_oxide_eV": {"Ga 2p, against β-Ga₂O₃": {"r²SCAN": -0.07, "LAK": -0.03, "HSE06": -0.07}, "Zn 2p, against ZnO": {"r²SCAN": -0.11, "LAK": -0.06, "HSE06": -0.08}}, "mean_seconds_for_one_hole_on_16_vCPUs,_with_the_last_two_starting_from_r²SCAN's_orbitals": {"the start in PBEsol": 277, "r²SCAN": 339, "LAK": 373, "HSE06": 2969}, "run_times": ["r²SCAN ground state, with core levels and field gradients, in VASP (168 atoms): 681 s on 16 vCPUs (AMD EPYC).", "single points with a core hole in r²SCAN, then LAK, then HSE06, in VASP, 12 runs (168 atoms): 2,745 to 4,938 s each on 16 vCPUs (AMD EPYC, Intel Xeon).", "LAK ground state, with core levels and field gradients, in VASP (168 atoms): 919 s on 16 vCPUs (AMD EPYC).", "HSE06 ground state, with core levels and field gradients, in VASP (168 atoms): 3,763 s on 16 vCPUs (AMD EPYC)."]}